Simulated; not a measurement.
{"formula": "Y2WO6", "space_group": "P2_12_12_1", "property": "point defect", "of": {"defect": "interstitial O"}, "method": {"name": "r²SCAN supercell at one k-point, searched from several starting structures in PBEsol, relaxed in VASP, given its energies by single points in our DFT code, corrected for its size, and set against HSE06's band edges", "program": "VASP 6.6.1 for the supercells' structures, with our DFT code for their energies, our DFT code for the band edges and the permittivity, and pydefect 0.10.1 for the correction", "known_error": "This sort of defect wasn't checked systematically, but donors' levels deeper than 0.1 eV were 0.4 eV from measured ones on average, and anion vacancies' 0.6 eV; formation energies were 0.5 eV off for Schottky and Frenkel pairs, nearly all in halides, and a like calculation of neutral oxygen vacancies was 0.8 eV off. All those tests but the oxygen vacancies' had VASP's energies for the supercells, and not our DFT code's. The cells weren't relaxed again in our DFT code, which would usually change the energies only slightly. A capture's relaxation and emission peak are more sensitive to that."}, "notes": ["Charges from +2 to −2 were calculated, in a supercell of 72 atoms whose images lie 10.4 Å apart. There, at one mean-value k-point, away from Γ, VASP relaxed 16 defect structures with PBEsol, and then, with r²SCAN, the best at each charge that the defect held. A relaxation stops, often at its first step in the second functional, once it is predicted to gain under 4 meV more in the first or 8 meV in the second, and that gain is counted. One that runs out of steps may have up to 50 meV left. The size correction (after Kumagai and Oba) uses a static permittivity of 16.9 to 19.6 by axis.", "Each charge's spin was chosen at a k-point that splits degenerate levels, and in PBEsol unless another came close there, so a higher one may be the true one. Only its likeliest places were calculated, so a lower one may have been missed. Only the nearest neighbours are listed, so longer bonds may be left out. In such a compound of W, HSE06's gap may be too wide as well as too narrow, and the levels' depths err with it. The edges' error also passes into the formation energies of charged states, and of those with a shallow or localised carrier.", "The remaining notes are on the crystal's structure and ground state.", "A real form can lie above another if it is made at high pressure or temperature. DFT can also misrank two forms, as r²SCAN puts rutile above anatase, and hcp Co above bcc.", "In a wide-gap oxide of Ti, V, Nb, Ta, Mo or W, the gap in r²SCAN is typically 0 to 15% below the measured edge of absorption, by our tests."], "structure": {"cell": {"a": 5.22, "b": 9.049, "c": 9.905}, "sites": [["Y", "4a", 0.0196, 0.103, 0.4656], ["Y", "4a", 0.0369, 0.2195, 0.8719], ["W", "4a", 0.0392, 0.495, 0.3471], ["O", "4a", 0.0827, 0.8439, 0.0307], ["O", "4a", 0.1749, 0.9528, 0.2965], ["O", "4a", 0.1831, 0.6374, 0.8194], ["O", "4a", 0.1932, 0.6392, 0.2365], ["O", "4a", 0.2307, 0.1129, 0.0679], ["O", "4a", 0.2525, 0.4102, 0.9936]], "relaxed_in": "r²SCAN", "starting_structure": "a measured one from the Crystallography Open Database"}, "values": {"host_band_gap_eV": 4.99, "stable_charges": [2, 1, 0, -2], "transition_levels": [{"charges": "+2/+1", "above_valence_band_eV": null, "below_conduction_band_eV": null}, {"charges": "+1/0", "above_valence_band_eV": 1.72, "below_conduction_band_eV": 3.27}, {"charges": "0/-2", "above_valence_band_eV": 2.65, "below_conduction_band_eV": 2.33}], "formation_energy_with_fermi_level_at_valence_band_top_eV": {"+2": null, "+1": 0.55, "0": 2.27, "-1": 5.1, "-2": 7.57}, "formation_energy_with_fermi_level_in_mid_gap_eV": 2.27, "growth_for_these_energies": {"favours_the_defect": "most", "chemical_potentials_from_elements_at_0_K_eV": {"O": -1.1}, "in_equilibrium_with": ["O₂ gas at 1000 K and 1 bar"]}, "opposite_growth": {"chemical_potentials_from_elements_at_0_K_eV": {"O": -3.39}, "in_equilibrium_with": ["elemental W", "solid Y₆WO₁₂ from the Materials Project"], "adds_to_formation_energy_eV": 2.29}, "unpaired_electrons": {"+2": 0, "+1": 1, "0": 0, "-2": 0}, "capture_of_a_carrier": {"charge_before": -1, "captures": "electron", "zero_phonon_line_eV": 2.51, "relaxation_energy_eV": 1.75, "mean_phonon_energy_meV": 63, "huang_rhys_factor": 27.6, "classical_barrier_to_nonradiative_capture_eV": 0.08, "emission_peak_if_radiative_eV": null, "emission_width_at_300_K_eV": null}}, "ground_state": {"method": "r²SCAN", "program": "our DFT code", "energy_above_hull_meV_per_atom": 16, "magnetic_order": "none"}, "notes_on_the_results": {"notes": ["Aligned by the mean electrostatic potential, HSE06's valence-band top lies 0.74 eV below r²SCAN's, and its conduction-band bottom 0.44 eV above r²SCAN's, whose gap is 3.81 eV with the supercell's settings. These values leave out spin–orbit coupling, which narrows the ground state's gap by 0.08 eV. Unless it is said below, a deep level stays put while those edges move, so its depth changes by that edge's shift.", "The formation energies and levels are from single points in our DFT code with r²SCAN, at the same k-point, on the structures that VASP relaxed: the perfect cell's and the defect's at charges of +2, +1, 0, −1 and −2. The elements' energies are our DFT code's too, as the chemical potentials are. The structures, the spins, the orbitals that decide which states count and the relaxation that follows a capture are VASP's. So are r²SCAN's own gap and band edges above, and the energy by which the perfect crystal traps a carrier, which therefore compares only roughly with the energies here.", "The level (0/−2) takes more than one electron at once (negative U), and there the charge −1 lies 0.18 eV higher.", "At a charge of −2, it has 1 W at 2.06 Å, 3 Y at 2.30 to 2.53 Å and 2 O at 2.30 to 2.36 Å, and one O atom has moved 1.2 Å away from it. At a charge of 0, it has 1 O at 1.46 Å. At a charge of +1, with one unpaired electron and 57% of the atoms' spin on one O, it has 1 O at 1.39 Å. At a charge of +2, it has 2 O at 1.47 Å.", "From its element at 0 K, whatever else that would form, it costs 1.10 eV less.", "At a charge of −1 the defect can capture an electron from the conduction-band bottom, which frees 2.51 eV. The atoms then move, by 5.0 amu^½ Å in mass-weighted distance, and give 1.75 eV to phonons, so the emission peaks at 0.77 eV. Of that relaxation, 0.41 eV is the correction for the cell's size, mostly for the ions' polarisation beyond it. The motion and its forces are only those within the cell. By the forces that set off that motion, the phonons' mean energy is 63 meV, and so the Huang–Rhys factor is 28. That makes the band 0.78 eV wide at half its height in the cold, and 0.85 eV at 300 K. The two states' parabolas cross 0.08 eV up, which is the classical barrier to capture without light. Any error in HSE06's gap passes into these energies. This capture is at the level (−1/−2), 2.47 eV above the valence-band top and 2.51 eV below the conduction-band bottom. That isn't among the levels above, since the state at a charge of −1 misses being stable by 0.18 eV where it comes nearest. In that state, with one unpaired electron and 85% of the atoms' spin on two O, it has 2 O at 1.99 to 2.38 Å, 1 W at 2.02 Å and 1 Y at 2.36 Å, and one O atom has moved 1.0 Å away from it. Stiff modes rule the phonons' mean energy, so the Huang–Rhys factor is a lower bound. By these energies so much of what the capture frees goes to phonons that it would hardly give light, so its peak and width are only for information. The electron is taken from its band's edge, though by this method it first traps itself in this crystal, by 0.71 eV, which would lower the zero-phonon line by as much. In our tests in GaN, this method's emission peaks were 0.15 to 0.9 eV too low.", "O₂ is taken as no richer than at 1000 K and 1 bar, and all else is at 0 K. With the Fermi level near enough to the valence-band top, or less than 1.20 eV below the conduction-band bottom, its energy may be below zero, and if so it would form until it had pushed the Fermi level back.", "At one or more charges, the potentials at the distant atoms, on which the correction for the supercell's size is aligned, disagree among themselves. So that correction is unusually uncertain there, and the values that it's likeliest to spoil aren't given.", "The remaining notes are on the crystal's structure and ground state.", "The crystal lies 16 meV per atom above another structure of this formula, one from the Materials Project in space group P2/c."]}, "run_times": {"this_property": ["Our DFT code, r²SCAN single point (36 atoms, 24 k-points): 27 s on 4 vCPUs (AMD EPYC).", "Our DFT code, HSE06 single point with band energies (36 atoms, 12 k-points, bands at 3 k-points): 3.7 min on 16 vCPUs (AMD EPYC).", "Our DFT code, r²SCAN single point with band energies (36 atoms, 54 k-points, bands at 4 k-points): 15 s on 16 vCPUs (AMD EPYC).", "Our DFT code, r²SCAN DFPT Γ-point phonons, permittivity and Born charges with their ground state (36 atoms, 24 k-points, further k-points of its own for the field's response): 2.8 min on 16 vCPUs (AMD EPYC).", "pydefect, finite-size charge corrections, 17 runs: 2 to 3 s each on 4 vCPUs (AMD EPYC), summing to 36 s.", "Our DFT code, r²SCAN single point, 6 runs (1 k-point): from 23 s (73 atoms, charged cell) to 50 s (73 atoms, spin-polarised, charged cell) on 4 vCPUs (Intel Xeon), summing to 3.5 min.", "Its runs, timed or not, include those on the perfect crystal, and any on an element, but not those behind its hull of competing phases."]}}